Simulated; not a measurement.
{"formula": "PtBi2", "space_group": "Pnnm", "property": "optical response and colour of a metal", "method": {"name": "r²SCAN+rVV10", "program": "dft", "known_error": "In our tests on 21 metals, its reflectance near 633 nm missed the measured one by 4 percentage points in the median, but by 19 to 28 in copper, TiN and AuAl₂, and in an earlier test by 38 in VN."}, "notes": ["The spectrum is that of independent particles, without local fields or spin–orbit coupling. The free electrons' damping isn't calculated, but taken as 0.1 eV. The transitions between bands are smeared by 0.1 eV, and their lifetimes, which would smooth peaks and dips, are left out.", "A reflectance is a flat surface's at normal incidence, and the colour is that of its mirror reflection in daylight. They and ε are means over polarisations. The film is free-standing and has that mean ε, and the sunlight is AM1.5G. The sphere is far smaller than the wavelength, and a value for a range is a mean over photon energy.", "The lowest plasmon is taken as the first energy at which ε₁ rises through zero with an ε₂ under 2, or under 5 if that zero is sharp. The strongest peak of energy loss can lie far higher. Over 8 eV ε₁ often grazes zero, so the plasmon can be many eV wide, and another zero could have counted. Its energy hasn't been tested against measurement."], "structure": {"cell": {"a": 5.607, "b": 6.782, "c": 4.174}, "sites": [["Pt", "2a", 0, 0, 0], ["Bi", "4g", 0.2173, 0.3639, 0]], "relaxed_in": "r²SCAN+rVV10", "starting_structure": "a calculated one from the Alexandria database"}, "values": {"unscreened_plasma_energy_of_free_electrons_eV": 4.73, "least_unscreened_plasma_energy_over_polarisations_eV": 4.39, "polarisation_of_plasmon_and_onset": "along a", "lowest_plasmon_eV": 10.89, "interband_onset_eV": null, "reflectance_percent": {"450 nm": 64, "550 nm": 62, "633 nm": 60, "650 nm": 60}, "permittivity_at_633_nm": {"ε1": 0.21, "ε2": 30}, "interband_ε2": {"0.5 eV": 32, "0.75 eV": 42, "1 eV": 36, "1.25 eV": 31, "1.5 eV": 32, "2 eV": 30, "3 eV": 15, "5 eV": 6.6}, "colour_CIELAB": {"L*": 83, "a*": 0, "b*": -2, "C*": 2}, "sunlight_absorbed_by_an_opaque_piece_percent": 38, "daylight_through_a_10_nm_film_percent": 14, "width_of_hyperbolic_range_eV": 0.0, "absorption_of_a_small_sphere_in_water_um2_per_um3": {"400 to 700 nm": 11, "700 to 1350 nm": 4.2}, "mean_interband_ε2_from_800_to_2500_nm": 35}, "ground_state": {"method": "r²SCAN+rVV10", "program": "dft", "energy_above_hull_meV_per_atom": 0, "magnetic_order": "none"}, "notes_on_the_results": {"notes": ["The free electrons' plasma energy is 4.73 eV (5.0 along a, 4.4 along b and 4.8 along c). The plasmon is given for light polarised along a, where the crystal conducts best. That polarisation's ε₁ first rises through zero at 1.24 eV, but with an ε₂ of 25 that is too damped to count as a plasmon. The lowest zero that is sharp, or has little loss, is the plasmon at 10.89 eV.", "Up to 8 eV, the mean ε₂ of the transitions between bands has a local peak of 42 at 0.7 eV. For light polarised along a, the ε₂ of the transitions between bands is already over 1 at 0.3 eV, the lowest energy that is looked at, so no onset is given. A clear window, in which it stays under 1 just above the plasmon, is looked for only where the plasmon lies under 5 eV.", "At 633 nm, by axis, ε is 6.1 + 28i along a, −0.89 + 34i along b and −4.5 + 27i along c. Depending on the polarisation, it reflects 56% along a, 62% along b and 61% along c, a contrast of 6 points.", "The absorption of a small sphere of it in water has no strong, clear peak between 0.5 and 5 eV, but rises to 81 μm² per μm³ by 5 eV. The sphere's plasmon needs ε₁ near −3.5 and a small ε₂.", "From 0.60 eV to 1.24 eV, ε₁ is negative for one polarisation and positive for another, and that is the widest of several such stretches. But to count as hyperbolic it has to be larger in size than ε₂ in both, and no such range is 0.05 eV wide. Within that stretch it comes nearest at 0.92 eV, where ε is −17 + 36i along a, 2.3 + 45i along b and 10 + 40i along c."]}, "run_times": {"this_property": ["r²SCAN+rVV10 single point with independent-particle optics (6 atoms, 400 k-points, 200-point k-mesh for the optics, 105 bands, k·p interpolation between the k-points): 77 s on 4 vCPUs (AMD EPYC)."]}}